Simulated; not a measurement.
{"formula": "Sr2Ca6Mn8O23", "space_group": "Pmm2", "property": "magnetic ground state among collinear orders", "method": {"name": "r²SCAN+U (U = 1.7 eV on Mn)", "program": "dft", "known_error": "On oxides and halides with a U in our tests, it told rightly whether a magnet has a net moment or is an antiferromagnet in 158 of 184, missed measured ordered moments by 0.3 μB on average, and gave an order to 10 of 11 that really have none. Its competing phases and elements may have used any of our builds. Put on one zero, their energies agreed within 0.13 meV per atom in nine of ten, but about one magnetic run in fifty ended in another state."}, "notes": ["The moments are spins alone, and a site's is that within a sphere whose radius is about 0.4 of its atom's shortest bond.", "A label such as Mn1 counts that element's sites, in the structure's order.", "The polarisation is averaged over about 0.1 eV."], "caution": "Some of these results are doubtful; see the notes after them.", "structure": {"cell": {"a": 7.487, "b": 7.668, "c": 7.448}, "sites": [["Sr", "2g", 0, 0.244, 0.0001], ["Ca", "2g", 0, 0.243, 0.4871], ["Ca", "2h", 0.5, 0.2438, 0.4842], ["Ca", "2h", 0.5, 0.2469, 0.002], ["Mn", "2e", 0.2502, 0, 0.7418], ["Mn", "2e", 0.2531, 0, 0.2461], ["Mn", "2f", 0.2496, 0.5, 0.2488], ["Mn", "2f", 0.263, 0.5, 0.7361], ["O", "1a", 0, 0, 0.286], ["O", "1a", 0, 0, 0.6952], ["O", "1b", 0, 0.5, 0.2011], ["O", "1c", 0.5, 0, 0.1973], ["O", "1c", 0.5, 0, 0.7908], ["O", "1d", 0.5, 0.5, 0.2954], ["O", "1d", 0.5, 0.5, 0.6774], ["O", "2e", 0.2148, 0, 0.9933], ["O", "2e", 0.3006, 0, 0.495], ["O", "2f", 0.1867, 0.5, 0.4981], ["O", "2f", 0.2879, 0.5, 0.9903], ["O", "4i", 0.2371, 0.2533, 0.7394], ["O", "4i", 0.2565, 0.2499, 0.2505]], "relaxed_in": "r²SCAN+U (U = 1.7 eV on Mn)", "starting_structure": "a calculated one from the Materials Project"}, "values": {"magnetic_order": "ferrimagnetic", "kind_of_order_is_decided_in_this_method": false, "net_moment_μB_per_formula_unit": 20.0, "magnetisation_T": 0.55, "site_moments_μB": {"Mn1": [2.74, -2.48], "Mn2": 2.76, "Mn3": 2.82, "Mn4": [3.0, 2.83], "O10": -0.04}, "spin_polarisation_at_fermi_level_percent": 100, "whole_band_gap_of_the_insulating_spin_eV": 1.51, "list_of_orders": [{"order": "the ground state's order (spins opposed in none of the Mn4–Mn4 pairs at 3.55 Å, none of the Mn3–Mn4 pairs at 3.64 Å, half of the Mn1–Mn2 pairs at 3.70 Å, none of the Mn2–Mn2 pairs at 3.71 Å, all of the Mn1–Mn1 pairs at 3.75 Å and half of the Mn1–Mn2 pairs at 3.77 Å)", "energy_meV_per_magnetic_atom": 0.0}, {"order": "parallel spins", "energy_meV_per_magnetic_atom": 0}, {"order": "spins opposed in none of the Mn4–Mn4 pairs at 3.55 Å, half of the Mn3–Mn4 pairs at 3.64 Å, half of the Mn1–Mn2 pairs at 3.70 Å, all of the Mn2–Mn2 pairs at 3.71 Å, none of the Mn1–Mn1 pairs at 3.75 Å and half of the Mn1–Mn2 pairs at 3.77 Å", "energy_meV_per_magnetic_atom": 2.0}, {"order": "spins opposed in all of the Mn4–Mn4 pairs at 3.55 Å, all of the Mn3–Mn4 pairs at 3.64 Å, all of the Mn1–Mn2 pairs at 3.70 Å, all of the Mn2–Mn2 pairs at 3.71 Å, all of the Mn1–Mn1 pairs at 3.75 Å and all of the Mn1–Mn2 pairs at 3.77 Å", "energy_meV_per_magnetic_atom": 88}]}, "ground_state": {"method": "r²SCAN+U", "program": "dft", "energy_above_hull_meV_per_atom": 56}, "notes_on_the_results": {"notes": ["By their coarse meshes of k-points, the list's energies can be several meV off.", "The magnetic order is undecided, since the lowest states are too close to rank with confidence. One of them has a net moment of 26.0 μB per formula unit, and the values are for another. Spins are parallel out to 3.63 Å, and opposed in half of the Mn1–Mn2 pairs at 3.69 Å and in none of the Mn2–Mn2 pairs at 3.70 Å. The pairs that O bridges at over 140° are Mn–O–Mn at 3.55 to 3.84 Å (148 to 177°), 26% opposed.", "This is the lowest state found from 52 collinear starts. The list's distances and energies, per Mn, are from rougher runs with fewer k-points, on the structure relaxed from parallel spins. With the two compared states relaxed and with the full k-points, this state lies 0.5 meV per Mn below parallel spins. The list leaves out further states, from +2.3 up.", "By our own fit to the orders' energies, the couplings compete. So a non-collinear order, which this search leaves out, may be lower on the undistorted crystal, although this order's distortion can make up for that.", "In its magnetic order, a distortion shifts atoms by up to 0.03 Å, which is averaged out in the structure that is given. Before that averaging, half of Mn4 has 5 O at 1.79 to 1.91 Å and half has 5 O (2 at 1.86, 1 at 1.90 and 2 at 1.91 Å).", "The electrons with a U may settle in several states, and this is the lowest that a search found in this cell.", "It is a half-metal, with its gap in the minority spin.", "The crystal comes out as a metal with its U, which suits insulators: a U favours moments, and an order of charges or orbitals that would open a gap can be missed."]}}